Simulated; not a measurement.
{"subject": "Diffusion of one Ni adatom on Mg(0001)", "series": ["Adatoms on Mg(0001), in which the adatom changes", "Ni adatoms on metals' close-packed faces, in which the substrate's metal changes"], "substrate": "The cell has Mg₆₄ and one adatom, in 12.71 × 12.71 Å at 60°, and is 23.2 Å high. It was cut from the hcp crystal (a = 3.177 Å in r²SCAN+rVV10, and r²SCAN+rVV10's c/a of 1.618), with close-packed rows along x, and its lowest 32 atoms are held. The clean slab was relaxed in each semilocal method, also from one random shake, which found nothing lower by over 0.02 eV. No other reconstruction was tried, whatever the real face does.", "method": {"r²SCAN+rVV10": "Plane-wave PAW in the DFT code, with a cutoff of 510 eV (the middle of a smooth one), 3 × 3 k-points centred on Γ, Gaussian smearing of 0.15 eV extrapolated to zero, and a dipole correction. Sites and saddles were run without spin, unless a test of each found a lower magnetic state. Each site and saddle is converged to 0.03 eV/Å on DFT's own forces, and each saddle's DFT curvature along its path is negative or nearly zero, unless a doubt says otherwise. Forces had an SCF tolerance of 1e-6 eV an atom, which is looser than the default. Each energy had the default, and the program's search for lower electronic states.", "PBEsol": "Converged in the same way at its own lattice constant (-0.0%), with a cutoff of 420 eV. Its points began at r²SCAN+rVV10's, and it had no search of its own for other sites or paths.", "RPBE": "Converged in the same way at its own lattice constant (+1.7%), with a cutoff of 420 eV. Its points began at r²SCAN+rVV10's, and it had no search of its own for other sites or paths.", "search": "The learned potential PET-OMat-S v1.0.0 and then PET-MAD-S v1.6.0, corrected to this case's 21 r²SCAN+rVV10 points, proposed the structures. From 6 unlike places it found 3 sites and traced 4 paths between sites. Exchange with the surface's atoms isn't covered. Every energy here is DFT's, but which sites a saddle joins, and the stability of each point in other directions, rest on that corrected potential.", "left_out": "The energies have no zero-point or thermal part, and no spin–orbit coupling. The cell is neutral, and the surface has no defects but those named."}, "known_errors": ["Against 87 measured barriers on flat faces, mostly of metals, r²SCAN+rVV10's median error is 26% (0.08 eV), more often too high than too low, which misses our mark of 20%. Between cases that share an adatom or a substrate and differ by over 0.1 eV, it has the right order in 169 of 186 pairs, with a mean error of 47% of the mean difference. The measurements have errors too, and those of different laboratories sometimes differ severalfold. On the 67 that all three have, the median errors are 25% in r²SCAN+rVV10, 26% in PBEsol and 19% in RPBE.", "Against 26 measured adsorption energies of metal atoms, nearly all on metals, r²SCAN+rVV10's median error is 26% (0.53 eV; always guessing the measured median gives 15%), and it binds too strongly in 21. That misses our mark of 10%.", "A harder search from other starts, begun on another potential, was made for 24 random cases of this sort. It changed none of 31 barriers by over 0.03 eV, and 2 more had a value in only one of the searches. Rearranged structures are only met by chance, and it met one over 0.1 eV below the usual search's lowest in 1 of those cases. In one its lowest site was 1.6 eV (20%) higher.", "In 15 random cases on flat metals, two more layers with a finer k-mesh and more vacuum changed barriers by a mean of 0.01 eV (2% of their mean size) and at most 0.03 eV, and adsorption energies by a mean of 0.04 eV (1% or less of their mean size) and at most 0.14 eV. In 1 case the larger cell gave no barrier. In one more the two cells' lowest sites were unlike structures, 2.8 eV apart.", "In 11 random cases on flat metals, a wider cell changed barriers by a mean of 0.01 eV (3% of their mean size) and at most 0.07 eV, and adsorption energies by a mean of 0.04 eV (1% of their mean size) and at most 0.11 eV. In one more the two cells' lowest sites were unlike structures, 1.1 eV apart."], "meanings": "An adsorption energy is from the clean slab and the free atom, and is negative where the atom binds. A barrier for hopping is the highest saddle on the lowest route that was found from the adatom's lowest site to a copy of it, less that site's energy. A structure counts as rearranged, and not as a site, if an atom of the slab has left its place, or if the adatom lies over 2 Å below where it would touch the slab from above (by covalent radii).", "doubts": ["Some of these results are doubtful; see the notes after them."], "energies_eV": {"barrier for hopping, in the easiest direction": {"r²SCAN+rVV10": 0.078, "PBEsol": 0.103, "RPBE": 0.064}, "adsorption energy": {"r²SCAN+rVV10": -2.881, "PBEsol": -3.712, "RPBE": -2.836}, "adsorption energy in the rearranged structure": {"r²SCAN+rVV10": -4.267}}, "agreement_between_methods": ["The barrier for hopping spans 0.039 eV among these 3 methods, or 48% of their mean size.", "The adsorption energy spans 0.876 eV among these 3 methods, or 28% of their mean size.", "They agree on the sign of each energy that more than one of them gives."], "rates_per_second": {"about": "At 25, 100, 250 and 400 °C, for crossing one copy of that saddle from the site that its barrier counts from, by transition-state theory with no tunnelling or recrossing. Every method takes r²SCAN+rVV10's prefactors, which treat the adatom alone, on a held slab, as a quantum harmonic oscillator. The prefactors haven't been checked against measurements, and an error of 0.1 eV in a barrier changes a rate 49-fold at 25 °C and 5.6-fold at 400 °C.", "hopping, in the easiest direction": {"prefactor": "2.5e12, 2.5e12, 2.5e12, 2.5e12 (from vibrations of 2.1, 4.5 and 4.7 THz at the site, and 3.6 and 4.8 THz across the saddle)", "note": "The barrier is under 3 kT from 25 °C in RPBE, and from 100 °C in r²SCAN+rVV10, and from 250 °C in PBEsol. The motion is then no longer by separate hops, and the rate is only a scale.", "r²SCAN+rVV10": "1.2e11, 2.2e11, 4.5e11, 6.6e11", "PBEsol": "4.6e10, 1.0e11, 2.6e11, 4.3e11", "RPBE": "2.1e11, 3.5e11, 6.1e11, 8.4e11", "fastest_over_slowest": "4.6, 3.4, 2.4, 2"}}, "routes_in_r²SCAN+rVV10": {"barrier for hopping, in the easiest direction": "Routes of this height span the whole plane. On the corrected potential one of them has 4 moves, of 0.9, 0.9, 1.0 and 1.0 Å, and advances by (-1.6, 2.8) Å."}, "sites_and_saddles_in_r²SCAN+rVV10": {"lowest site": {"place": "a bridge", "nearest_neighbours_A": "2 Mg at 2.38, 1 Mg at 2.71, 1 Mg at 2.77", "height_over_the_clean_slab's_outermost_atom_A": 1.36, "most_displaced_atom_of_the_slab": "Mg, by 0.36 Å", "adatom's_Hirshfeld_moment_muB": 0.0, "change_in_the_work_function_eV": 0.0, "atoms_around_the_adatom_A": "Ni 0.00 0.00 0.00; Mg -1.79 -0.05 -1.57; Mg 1.79 -0.05 -1.57; Mg 0.00 2.46 -1.15; Mg 0.00 -2.52 -1.16; Mg 0.00 0.83 -4.03"}, "saddle of the hop": {"energy_over_the_lowest_site_eV": 0.078, "place": "an fcc hollow (above no atom of the second layer)", "nearest_neighbours_A": "2 Mg at 2.42, 1 Mg at 2.47", "height_over_the_clean_slab's_outermost_atom_A": 1.48, "most_displaced_atom_of_the_slab": "Mg, by 0.13 Å", "adatom's_Hirshfeld_moment_muB": 0.0, "change_in_the_work_function_eV": -0.01, "adatom's_rough_share_of_the_motion_along_the_path": 0.57, "atoms_around_the_adatom_A": "Ni 0.00 0.00 0.00; Mg -1.64 0.78 -1.59; Mg 1.65 0.78 -1.59; Mg 0.00 -1.97 -1.49; Mg 0.00 3.46 -1.41; Mg -3.18 -1.99 -1.46; Mg 3.19 -1.99 -1.46"}, "rearranged structure": {"energy_over_the_lowest_site_eV": -1.385, "place": "beneath the surface", "nearest_neighbours_A": "1 Mg at 2.40, 2 Mg at 2.51, 2 Mg at 2.56, 1 Mg at 2.87", "height_over_the_clean_slab's_outermost_atom_A": -0.89, "most_displaced_atom_of_the_slab": "Mg, by 1.19 Å, with its neighbours 1 Ni at 2.40 Å", "adatom's_Hirshfeld_moment_muB": 0.0, "change_in_the_work_function_eV": -0.14, "atoms_around_the_adatom_A": "Ni 0.00 0.00 0.00; Mg -1.16 0.67 1.99; Mg 0.88 1.40 -1.88; Mg -0.77 -1.47 -1.88; Mg 2.34 0.45 0.92; Mg 0.78 -2.25 0.93; Mg -2.15 1.24 -1.43; Mg 0.60 2.95 0.74; Mg -2.26 -2.00 0.74; Mg 2.30 -1.33 -1.67"}}, "clean_surface": {"work_function_eV": {"r²SCAN+rVV10": 3.96, "PBEsol": 3.86, "RPBE": 3.73}}, "free_atom": {"moment_muB": {"r²SCAN+rVV10": 2.0, "PBEsol": 2.0, "RPBE": 2.0}}, "notes_on_the_results": {"doubts": ["The search met a structure in which the atom has gone beneath the surface, or displaced or reacted with its atoms, and which is 1.39 eV lower in r²SCAN+rVV10. So any barriers are those of a metastable adatom, and the barrier to that structure, which wasn't calculated, may be lower."]}, "run_times": ["r²SCAN+rVV10 relaxation of a bulk metal in the DFT code (2 atoms): 15 s on 8 vCPUs (AMD EPYC).", "r²SCAN+rVV10 relaxation of a clean slab (64 atoms): 142 s on 16 vCPUs (AMD EPYC).", "search for sites and paths on the learned potential PET-OMat-S v1.0.0 (65 atoms): 78 s on 8 vCPUs (AMD EPYC).", "r²SCAN+rVV10 single points that steer the search in the DFT code, 4 runs (65 atoms): 13 to 20 s each on one H100.", "search for sites and paths on the learned potential PET-MAD-S v1.6.0, corrected to the DFT points so far, 5 runs (65 atoms): 109 to 293 s each on 8 vCPUs (AMD EPYC, Intel Xeon).", "r²SCAN+rVV10 points that settle a minimum, and its search for lower states, in the DFT code, 4 runs (65 atoms): 38 to 41 s each on one H100.", "r²SCAN+rVV10 points that settle a saddle, and its search for lower states, in the DFT code, 3 runs (65 atoms): 43 to 44 s each on one H100.", "r²SCAN+rVV10 single point of a clean slab, with the search for lower states, in the DFT code (64 atoms): 244 s on 16 vCPUs (AMD EPYC).", "r²SCAN+rVV10 states of a free atom in the DFT code (1 atoms): 150 s on 8 vCPUs (AMD EPYC).", "r²SCAN+rVV10 single points for the adatom's vibrations in the DFT code, 2 runs (65 atoms): 23 to 25 s each on one H100.", "PBEsol relaxation of a bulk metal in the DFT code (2 atoms): 7 s on 8 vCPUs (AMD EPYC).", "PBEsol relaxation of a clean slab, 2 runs (64 atoms): 26 to 138 s each on 16 vCPUs (AMD EPYC, Intel Xeon).", "PBEsol single point of a clean slab, with the search for lower states, in the DFT code (64 atoms): 162 s on 16 vCPUs (Intel Xeon).", "PBEsol states of a free atom in the DFT code (1 atoms): 58 s on 8 vCPUs (AMD EPYC).", "PBEsol points that settle a minimum, and its search for lower states, in the DFT code, 2 runs (65 atoms): 22 to 28 s each on one H100.", "PBEsol points that settle a saddle, and its search for lower states, in the DFT code, 2 runs (65 atoms): 32 to 41 s each on one H100.", "RPBE relaxation of a bulk metal in the DFT code (2 atoms): 7 s on 8 vCPUs (AMD EPYC).", "RPBE relaxation of a clean slab, 2 runs (64 atoms): 17 to 274 s each on 16 vCPUs (AMD EPYC, Intel Xeon).", "RPBE single point of a clean slab, with the search for lower states, in the DFT code (64 atoms): 136 s on 16 vCPUs (AMD EPYC).", "RPBE states of a free atom in the DFT code (1 atoms): 18 s on 8 vCPUs (AMD EPYC).", "RPBE points that settle a minimum, and its search for lower states, in the DFT code, 2 runs (65 atoms): 23 to 33 s each on one H100.", "RPBE points that settle a saddle, and its search for lower states, in the DFT code, 2 runs (65 atoms): 26 to 40 s each on one H100."]}